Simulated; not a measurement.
{"formula": "Tl2YInBr6", "space_group": "R3", "property": "electric field gradients and quadrupole couplings", "method": {"name": "r²SCAN+rVV10", "program": "dft", "known_error": "In our tests on 74 crystals, 83 quadrupole couplings of various elements lay typically 10% from the measured ones, and within 25% four times in five, though small ones can be far off."}, "notes": ["The gradients are for atoms at rest. Vzz is the tensor's principal value of largest size. A coupling is the size of eQVzz/h, for the isotope's tabulated quadrupole moment Q (Stone, IAEA, INDC(NDS)-0833, 2021). A site's number counts its element's sites in the structure's order.", "Spin–orbit coupling is left out, which can move the gradients at and beside Tl and In. In our tests it moved some heavy elements' by next to nothing, and Bi's in Bi₂Se₃ by over half.", "We haven't compared a gradient at Tl1 and Tl2 with measurement, so the known error doesn't cover it.", "The remaining notes are on the crystal's structure and ground state.", "The gap of a halide in r²SCAN+rVV10 is typically 25 to 35% too narrow, by our tests.", "With spin–orbit coupling a gap in r²SCAN+rVV10 is usually too narrow, so it needn't be nearer the real one than the gap without."], "caution": "The crystal's structure or ground state is in some doubt; see the notes after the results.", "structure": {"cell": {"a": 8.26, "c": 17.996}, "sites": [["Tl", "3a", 0, 0, 0], ["Tl", "3a", 0, 0, 0.4738], ["Y", "3a", 0, 0, 0.7107], ["In", "3a", 0, 0, 0.229], ["Br", "9b", 0.021, 0.4104, 0.4575], ["Br", "9b", 0.0734, 0.6777, 0.2807]], "relaxed_in": "r²SCAN+rVV10", "starting_structure": "a calculated one from the Alexandria database"}, "values": {"sites": {"Tl1": {"Vzz_1e21_V_per_m2": 6.76, "asymmetry": 0.0}, "Tl2": {"Vzz_1e21_V_per_m2": 3.1, "asymmetry": 0.0}, "Y": {"Vzz_1e21_V_per_m2": 0.82, "asymmetry": 0.0}, "In": {"Vzz_1e21_V_per_m2": 3.56, "asymmetry": 0.0, "isotope": "115In", "quadrupole_coupling_size_MHz": 66.4, "highest_NQR_line_MHz": 11.1}, "Br1": {"Vzz_1e21_V_per_m2": 8.51, "asymmetry": 0.39, "Vzz_axis": "at 14° to its shortest bond (to Y)", "isotope": "79Br", "quadrupole_coupling_size_MHz": 63.5, "highest_NQR_line_MHz": 32.6}, "Br2": {"Vzz_1e21_V_per_m2": 6.19, "asymmetry": 0.59, "Vzz_axis": "at 19° to its shortest bond (to Y)", "isotope": "79Br", "quadrupole_coupling_size_MHz": 46.2, "highest_NQR_line_MHz": 24.4}}}, "ground_state": {"method": "r²SCAN+rVV10", "program": "dft", "energy_above_hull_meV_per_atom": 63, "magnetic_order": "none"}, "notes_on_the_results": {"notes": ["By Löwdin's projections, Br1's p orbital along the axis of Vzz holds 1.75 electrons, and the two across it 1.83 each on average; Br2's p orbital along the axis of Vzz holds 1.75 electrons, and the two across it 1.82 each on average. These counts move charge from anions to cations, so they compare only between sites with like neighbours, and to about 0.03 electron. In our tests an imbalance of under 0.2 electron followed the gradient poorly.", "The remaining notes are on the crystal's structure and ground state.", "The crystal's relaxation moved far from the starting structure."]}, "run_times": {"this_property": ["r²SCAN+rVV10 single point with electric field gradients (10 atoms, 5×5×5 k-mesh): 33 s on 4 vCPUs (Intel Xeon).", "r²SCAN+rVV10 single point (10 atoms, 5×5×5 k-mesh): 41 s on 4 vCPUs (Intel Xeon).", "Together these used 4.9 vCPU-minutes."]}}